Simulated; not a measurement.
{"formula": "SiCl2", "space_group": "Pnma", "property": "relaxed structure and formation energy", "method": {"name": "r²SCAN+rVV10", "program": "dft", "known_error": "On crystals of molecules or chains in our tests, it missed measured formation enthalpies by 0.07 eV per atom and volumes by 3% on average. Its competing phases and elements may have used any of our builds. Put on one zero, their energies agreed within 0.13 meV per atom in nine of ten, but about one magnetic run in fifty ended in another state."}, "notes": ["The hull is built from a list of measured and predicted phases of these elements, in the same method. Most of those were relaxed by a learned potential and then loosely by DFT, which in a few left the potential's cell as it was.", "A label such as Cl1 counts that element's sites, in the structure's order.", "The formation energy is relative to diamond Si and Cl₂ molecules.", "The gap of a halide in r²SCAN+rVV10 is typically 25 to 35% too narrow, by our tests."], "values": {"formation_energy_eV_per_atom": -1.176, "energy_above_hull_meV_per_atom": 75, "cohesive_energy_eV_per_atom": 3.66, "band_gap_eV": 2.08, "gap_is_direct": false, "least_direct_gap_eV": 2.16, "density_g_per_cm3": 2.02, "volume_Å3_per_atom": 27.16, "magnetic_order": "none", "dimensions_of_bonding": 1, "is_polar": false, "nearest_neighbours_Å": {"Si–Cl": 2.05}, "neighbours": {"Si": "2 Cl at 2.05 Å (111° apart) and 2 Si at 2.35 Å", "Cl1": "1 Si at 2.05 Å", "Cl2": "1 Si at 2.05 Å"}, "lowest_mixture_of_other_formulas": [{"formula": "SiCl4", "space_group": "P2_1/c", "share_of_atoms": 0.833, "formation_energy_eV_per_atom": -1.5, "structure_is_from": "the Materials Project"}, {"formula": "Si", "share_of_atoms": 0.167}], "energy_above_that_mixture_meV_per_atom": 75}, "measured": ["Measured on SiCl2 (C2/c): volume 30.35 Å³/atom (293 K, diffraction)."], "structure": {"cell": {"a": 6.49, "b": 3.954, "c": 12.7}, "sites": [["Si", "4c", 0.0947, 0.25, 0.0126], ["Cl", "4c", 0.202, 0.25, 0.1645], ["Cl", "4c", 0.3327, 0.25, 0.9065]], "relaxed_in": "r²SCAN+rVV10", "before_relaxation": {"source": "a calculated one from the Materials Project", "space_group": "P2_12_12_1", "cell": {"a": 4.027, "b": 7.189, "c": 13.796}, "sites": [["Si", "4a", 0.0245, 0.1638, 0.0108], ["Cl", "4a", 0.0263, 0.0576, 0.1497], ["Cl", "4a", 0.0266, 0.949, 0.9118]]}}, "notes_on_the_results": {"notes": ["DFT reaches this structure both by itself and after a learned potential has taken the relaxation's first steps. No distortion of lower symmetry was looked for, except any that an order of spins or orbitals brings, so the crystal may be unstable against one.", "The crystal's relaxation began in space group P2_12_12_1 with 12 atoms in the primitive cell, and ended within 0.03 Å of the higher symmetry of space group Pnma.", "The strongest bonds, judged by their lengths, form chains, and the shortest contact between those is Cl–Cl at 3.66 Å.", "Another structure of this formula, a measured one (COD 4324965) in space group C2/c, made of separate Si₆Cl₁₂ molecules, lies 17 meV per atom above the crystal.", "No moments survive from a start with parallel spins.", "The band gap is indirect, from a point near k = (0.4, 0, 0) to Γ. The least direct gap lies at Γ. Here k is in the reciprocal axes of the conventional cell."]}, "run_times": {"relaxation_and_ground_state": ["r²SCAN+rVV10 single point, 2 runs (12 atoms, 24 k-points, spin-polarised): 15 to 16 s each on 4 vCPUs (AMD EPYC).", "r²SCAN+rVV10 relaxation, 3 runs (12 atoms): from 10 s (24 k-points, 2 steps) to 24 s (24 k-points, 8 steps) on 4 vCPUs (AMD EPYC), summing to 51 s.", "r²SCAN+rVV10 relaxation (12 atoms, 112 k-points, 2 steps): 7 s on 16 vCPUs (AMD EPYC).", "r²SCAN+rVV10 single point with band energies (12 atoms, 30 k-points, bands at 56 k-points): 10 s on 16 vCPUs (AMD EPYC).", "r²SCAN+rVV10 single point with band energies (12 atoms, 30 k-points, bands at 15 k-points): 15 s on 4 vCPUs (AMD EPYC).", "Together these used 11 vCPU-minutes."]}}